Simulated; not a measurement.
{"formula": "Li3As", "space_group": "P6_3/mmc", "property": "large polarons", "method": {"name": "r²SCAN, by Fröhlich's model and Feynman's solution of it, from the band masses, the Born charges and the vibrations at Γ", "program": "dft", "known_error": "In our tests on six simple semiconductors and halides, the electrons' coupling lay within 20% of the value that follows from measurements in five (listed by Devreese, arXiv:cond-mat/0004497) and was half of it in CuCl (whose measured phonon we took from memory), and holes, edges of d or f bands and compounds of Pb, Bi or Po weren't tested."}, "notes": ["Spin–orbit coupling is left out. Where an edge is made of the levels of As, other than s levels, it can change that carrier's mass severalfold, and the other values change with the mass.", "Masses are in electron masses, at the polar phonons' energy from each band edge, and α is the Fröhlich coupling. The model leaves out short-range forces, which can trap a carrier whatever its α."], "caution": "Some of these results are doubtful; see the notes after them.", "structure": {"cell": {"a": 4.353, "c": 7.772}, "sites": [["Li", "2b", 0, 0, 0.25], ["Li", "4f", "1/3", "2/3", 0.5848], ["As", "2c", "1/3", "2/3", 0.25]], "relaxed_in": "r²SCAN", "starting_structure": "a measured one from the Crystallography Open Database"}, "values": {"electron_frohlich_coupling": 0.645, "electron_polaron_binding_meV": 27, "electron_polaron_mass_m_e": 0.34, "hole_frohlich_coupling": 1.1, "hole_polaron_binding_meV": 46, "hole_polaron_mass_m_e": 1.3, "mean_longitudinal_polar_phonon_meV": 41}, "ground_state": {"method": "r²SCAN", "program": "dft", "energy_above_hull_meV_per_atom": 0, "magnetic_order": "none"}, "notes_on_the_results": {"notes": ["ε∞ is 6.54 and ε₀ is 11.2, and 1/ε∞ − 1/ε₀, as a mean over directions, is 0.0638. The longitudinal polar modes that screen most lie between 34 and 56 meV.", "Electrons, at K: the conductivity mass is 0.30, and α uses ⟨√m⟩² = 0.31. Summed over the polar modes, α is 0.64, and with a mean phonon of 41 meV the length √(ħ/2mω) is 17.4 Å. The polaron is bound by 26.7 meV, and its mass is 0.34.", "Holes, at Γ: the conductivity mass is 1.0, and α uses ⟨√m⟩² = 0.90, over 2 bands. Summed over the polar modes, α is 1.10, and with a mean phonon of 41 meV the length √(ħ/2mω) is 10.1 Å. The polaron is bound by 46.0 meV, and its mass is 1.3. With the band's anisotropy, the coupling is taken to add to the polaron's mass as α = 1.24 would in a round band. By direction and band, the masses run from about 0.22 to 2.3 or more, so one mass stands for them only roughly.", "With so narrow a calculated gap, ε∞ and a light band's mass can be far off, and the polarons' values with them.", "The remaining notes are on the crystal's structure and ground state.", "Learned potentials relaxed some other structures of this formula and put them higher, and DFT didn't calculate them, so one may still be lower.", "At its size, the gap in r²SCAN is typically 20 to 40% too narrow, by our tests, and can be under half the real one."]}, "run_times": {"this_property": ["r²SCAN DFPT Γ-point phonons, permittivity and Born charges with their ground state (8 atoms, 144 k-points, further k-points of its own for the field's response): 15 s on 16 vCPUs (Intel Xeon).", "r²SCAN single point with band energies, 2 runs (8 atoms, 81 k-points): 5 s (bands at 42 k-points) and 6 s (bands at 56 k-points) on 4 vCPUs (Intel Xeon).", "Together these used 4.7 vCPU-minutes."]}}